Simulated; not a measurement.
{"formula": "Au14InGe", "space_group": "Amm2", "property": "Mössbauer parameters", "of": {"nucleus": "197Au"}, "method": {"name": "r²SCAN", "program": "dft", "known_error": "Those of linear gold(I) were 11 to 38% too small, and those of square-planar gold(III) up to 1.9 mm/s off, most of all where the measured one is near zero."}, "notes": ["Spin–orbit coupling is left out, which can move the gradients at and beside Au and In. In our tests it moved some heavy elements' by next to nothing, and Bi's in Bi₂Se₃ by over half."], "caution": "Some of these results are doubtful; see the notes after them.", "values": {"sites": {"Au1": {"isomer_shift_mm_per_s": null, "quadrupole_splitting_mm_per_s": 0.03}, "Au2": {"isomer_shift_mm_per_s": null, "quadrupole_splitting_mm_per_s": -0.12, "Vzz_1e21_V_per_m2": -1.03, "asymmetry": 0.68, "Vzz_axis": "along c"}, "Au3": {"isomer_shift_mm_per_s": null, "quadrupole_splitting_mm_per_s": 0.37, "Vzz_1e21_V_per_m2": 3.3, "asymmetry": 0.65, "Vzz_axis": "towards a neighbouring In"}, "Au4": {"isomer_shift_mm_per_s": null, "quadrupole_splitting_mm_per_s": 0.51, "Vzz_1e21_V_per_m2": 4.57, "asymmetry": 0.57, "Vzz_axis": "towards a neighbouring Ge"}, "Au5": {"isomer_shift_mm_per_s": null, "quadrupole_splitting_mm_per_s": -0.2, "Vzz_1e21_V_per_m2": -1.78, "asymmetry": 0.63, "Vzz_axis": "towards a neighbouring Au"}, "Au6": {"isomer_shift_mm_per_s": null, "quadrupole_splitting_mm_per_s": 1.03, "Vzz_1e21_V_per_m2": 8.86, "asymmetry": 0.79, "Vzz_axis": "along c"}, "Au7": {"isomer_shift_mm_per_s": null, "quadrupole_splitting_mm_per_s": 0.58, "Vzz_1e21_V_per_m2": 5.11, "asymmetry": 0.67, "Vzz_axis": "towards a neighbouring Au"}}}, "structure": {"cell": {"a": 9.565, "b": 5.932, "c": 10.052}, "sites": [["Au", "2a", 0, 0, 0], ["Au", "2a", 0, 0, 0.5003], ["Au", "4c", 0.2499, 0, 0.1677], ["Au", "4c", 0.2494, 0, 0.6684], ["Au", "4d", 0, 0.2505, 0.7494], ["Au", "4e", 0.5, 0.2493, 0.2496], ["Au", "8f", 0.2496, 0.2484, 0.4184], ["In", "2b", 0.5, 0, 0.9981], ["Ge", "2b", 0.5, 0, 0.499]], "relaxed_in": "r²SCAN", "starting_structure": "a calculated one from the Alexandria database"}, "ground_state": {"method": "r²SCAN", "program": "dft", "energy_above_hull_meV_per_atom": 50, "magnetic_order": "none"}, "notes_on_the_results": {"notes": ["The parameters are for atoms at rest. Velocities are for the γ ray of 77.3 keV. The splitting has the sign of eQVzz, for the ground level's tabulated quadrupole moment Q of +547 mb (Stone, IAEA, INDC(NDS)-0833, 2021). A site's number counts its element's sites in the structure's order.", "At Au1 the isomer shift comes out as −1.08 mm/s.", "At Au1, a coarser mesh of k-points changes the quadrupole splitting by 0.03 mm/s.", "So its gradient, in 10²¹ V/m², isn't given as a value: Vzz = +0.24 along a and η = 0.89.", "At Au2 the isomer shift comes out as −0.92 mm/s.", "At Au2, a coarser mesh of k-points changes the quadrupole splitting by 0.03 mm/s.", "At Au3 the isomer shift comes out as −0.87 mm/s.", "At Au3, a coarser mesh of k-points changes the quadrupole splitting by 0.02 mm/s.", "At Au4 the isomer shift comes out as −1.01 mm/s.", "At Au4, a coarser mesh of k-points changes the quadrupole splitting by 0.03 mm/s.", "At Au5 the isomer shift comes out as −0.87 mm/s.", "At Au6 the isomer shift comes out as +0.36 mm/s.", "At Au7 the isomer shift comes out as −0.43 mm/s.", "By Löwdin's projections in the DFT code, Au4's d orbitals hold 9.77 electrons, and dxy + dx²−y² − (dxz + dyz)/2 − dz² is +0.02, with z along the axis of Vzz; Au6's d orbitals hold 9.72 electrons, and dxy + dx²−y² − (dxz + dyz)/2 − dz² is +0.05, with z along the axis of Vzz; Au7's d orbitals hold 9.75 electrons, and dxy + dx²−y² − (dxz + dyz)/2 − dz² is +0.02, with z along the axis of Vzz. These counts move charge from anions to cations, so they compare only between sites with like neighbours, and to about 0.03 electron. A positive imbalance makes Vzz more positive, but uneven p orbitals, which aren't counted, often outweigh it.", "The isomer shift is against a source in Pt, from the density at the nucleus by a straight line that is fitted to the measured shifts of 12 sites. It misses those by nearly a fifth of their range, so the shift isn't given as a value."]}, "run_times": {"this_property": ["r²SCAN single point with electric field gradients (16 atoms, 640 k-points): 4.7 min on 4 vCPUs (Intel Xeon).", "r²SCAN single point with electric field gradients on a coarser k-mesh as a check (16 atoms, 336 k-points): 91 s on 4 vCPUs (Intel Xeon).", "r²SCAN single point (16 atoms, 864 k-points): 2.1 min on 16 vCPUs (Intel Xeon).", "Together these used 59 vCPU-minutes."]}}